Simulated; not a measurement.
{"formula": "Pb3SeS2", "space_group": "C2/c", "property": "electric field gradients and quadrupole couplings", "method": {"name": "r²SCAN+rVV10", "program": "dft", "known_error": "In our tests on 74 crystals, 83 quadrupole couplings of various elements lay typically 10% from the measured ones, and within 25% four times in five, though small ones can be far off."}, "notes": ["The gradients are for atoms at rest. Vzz is the tensor's principal value of largest size. A coupling is the size of eQVzz/h, for the isotope's tabulated quadrupole moment Q (Stone, IAEA, INDC(NDS)-0833, 2021). A site's number counts its element's sites in the structure's order.", "Spin–orbit coupling is left out, which can move the gradients at and beside Pb. In our tests it moved some heavy elements' by next to nothing, and Bi's in Bi₂Se₃ by over half.", "We haven't compared a gradient at Pb1 and Pb2 with measurement, so the known error doesn't cover it.", "The remaining notes are on the crystal's structure and ground state.", "The ground state's two gaps alone don't show whether spin–orbit coupling has inverted the bands.", "Without spin–orbit coupling, the gap in r²SCAN+rVV10 of a compound of Pb, Bi or Po can be far wider than the real one, as it is in PbTe and Bi₂Te₃.", "With spin–orbit coupling a gap in r²SCAN+rVV10 is usually too narrow, unless the bands are inverted, so it needn't be nearer the real one than the gap without."], "caution": "Some of these results are doubtful; see the notes after them.", "values": {"sites": {"Pb1": {"Vzz_1e21_V_per_m2": -8.47, "asymmetry": 0.25}, "Pb2": {"Vzz_1e21_V_per_m2": 4.37, "asymmetry": 0.23}, "Se": {"Vzz_1e21_V_per_m2": -1.56, "asymmetry": 0.15}, "S1": {"Vzz_1e21_V_per_m2": 0.42, "asymmetry": 0.38, "Vzz_axis": "at 43° to its shortest bond (to Pb)", "isotope": "33S", "quadrupole_coupling_size_MHz": 0.711, "highest_NQR_line_MHz": 0.364}, "S2": {"Vzz_1e21_V_per_m2": -0.74, "asymmetry": 0.95, "Vzz_axis": "at 72° to its shortest bond (to Pb)", "isotope": "33S", "quadrupole_coupling_size_MHz": 1.24, "highest_NQR_line_MHz": 0.705}}}, "structure": {"cell": {"a": 7.354, "b": 12.762, "c": 7.359, "beta": 109.51}, "sites": [["Pb", "4c", 0.25, 0.25, 0], ["Pb", "8f", 0.2411, 0.0866, 0.5015], ["Se", "4e", 0, 0.5805, 0.25], ["S", "4e", 0, 0.2538, 0.25], ["S", "4e", 0, 0.9154, 0.25]], "relaxed_in": "r²SCAN+rVV10", "starting_structure": "a calculated one from the Alexandria database"}, "ground_state": {"method": "r²SCAN+rVV10", "program": "dft", "energy_above_hull_meV_per_atom": 6, "magnetic_order": "none"}, "notes_on_the_results": {"notes": ["By Löwdin's projections, S1's p orbital along the axis of Vzz holds 1.56 electrons, and the two across it 1.57 each on average; S2's p orbital along the axis of Vzz holds 1.58 electrons, and the two across it 1.56 each on average. These counts move charge from anions to cations, so they compare only between sites with like neighbours, and to about 0.03 electron. In our tests an imbalance of under 0.2 electron followed the gradient poorly.", "Where the asymmetry is near 1, Vzz's sign and axis say little."]}, "run_times": {"this_property": ["r²SCAN+rVV10 single point with electric field gradients (12 atoms, 5×5×5 k-mesh): 10 s on 16 vCPUs (Intel Xeon).", "r²SCAN+rVV10 single point (12 atoms, 5×5×5 k-mesh): 16 s on 16 vCPUs (Intel Xeon).", "Together these used 6.9 vCPU-minutes."]}}